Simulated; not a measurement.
{"formula": "FeP4", "space_group": "P2_1/c", "property": "point defect", "of": {"defect": "P vacancy", "site": ["P", "4e", 0.3455, 0.1072, 0.1465]}, "method": {"name": "HSE06 supercell at one k-point, with the atoms held where r²SCAN left them after a search in PBEsol, and corrected for its size", "program": "VASP 6.6.1, with our DFT code for the band gap and the permittivities, our DFT code for the step to the valence-band top, and pydefect 0.10.1 for the correction", "known_error": "This sort of defect wasn't checked systematically, but donors' levels deeper than 0.1 eV were 0.3 eV from measured ones on average, and anion vacancies' 0.5 eV. Any check of this hybrid's levels against measurement, here or in the notes, used r²SCAN's step from the supercell's highest filled level to the valence-band top. None was repeated with the hybrid's own step, which is used here. That step is calculated in our DFT code, and is taken to be the same in VASP."}, "notes": ["This method has missed carriers that trap themselves on low-spin Co in its oxides, so it may miss one on Fe here, and a level near a band edge may in truth be deeper.", "Each charge's spin was chosen at a k-point that splits degenerate levels, and in PBEsol unless another came close there, so a higher one may be the true one.", "The remaining notes are on the crystal's structure and ground state.", "A real form can lie above another if it is made at high pressure or temperature. DFT can also misrank two forms, as r²SCAN puts rutile above anatase, and hcp Co above bcc.", "r²SCAN puts the magnetic metals Cr, Fe and Co too low in energy beside many of their compounds, so one that has been made can seem unstable, most of all where that element is among its competing phases.", "The gap in r²SCAN is typically 20 to 30% too narrow, by our tests."], "caution": "Some of these results are doubtful; see the notes after them.", "structure": {"cell": {"a": 4.615, "b": 13.641, "c": 6.997, "beta": 101.57}, "sites": [["Fe", "2a", 0, 0, 0], ["Fe", "4e", 0.1426, 0.1695, 0.3812], ["P", "4e", 0.0725, 0.7249, 0.8644], ["P", "4e", 0.1961, 0.5535, 0.2506], ["P", "4e", 0.2636, 0.6129, 0.6953], ["P", "4e", 0.3455, 0.1072, 0.1465], ["P", "4e", 0.3686, 0.056, 0.5706], ["P", "4e", 0.4927, 0.2195, 0.9686]], "relaxed_in": "r²SCAN", "starting_structure": "a calculated one from the Materials Project"}, "values": {"host_band_gap_eV": 2.04, "stable_charges": [1, 0, -1, -2], "further_charges_may_be_stable": true, "transition_levels": [{"charges": "+1/0", "above_valence_band_eV": 0.79, "below_conduction_band_eV": 1.26}, {"charges": "0/-1", "above_valence_band_eV": 0.98, "below_conduction_band_eV": 1.07}, {"charges": "-1/-2", "above_valence_band_eV": null, "below_conduction_band_eV": null}]}, "ground_state": {"method": "r²SCAN", "program": "our DFT code", "energy_above_hull_meV_per_atom": 6, "magnetic_order": "none"}, "notes_on_the_results": {"notes": ["Charges from +3 to −3 were calculated, in a supercell of 120 atoms whose images lie 10.4 Å apart. There, at one mean-value k-point, away from Γ, VASP relaxed 23 defect structures with PBEsol, and then, with r²SCAN, the best at each charge that the defect held. A relaxation stops, often at its first step in the second functional, once it is predicted to gain under 4 meV more in the first or 8 meV in the second, and that gain is counted. One that runs out of steps may have up to 50 meV left. The size correction (after Kumagai and Oba) uses a static permittivity of 19 to 21 by axis. Of three sites it is on the one that is lowest at a charge of +1, by 0.20 and 0.34 eV in PBEsol. Its other charges were started only there, and on another site its levels may differ. Of the six sites that P has, only three were calculated.", "VASP then ran HSE06 on five of the defect's structures and on the perfect cell, with the atoms held. Those are the states that were stable in r²SCAN or might become so, and the hybrid hasn't tested any other charge. The valence-band top is the perfect cell's highest level, moved by HSE06's own step from its k-point to the true top, and the gap of 2.0 eV is HSE06's by our DFT code. The step from the perfect cell's highest filled level to the valence-band top is 0.20 eV, by two HSE06 runs in our DFT code on r²SCAN's structures: the perfect supercell at its one k-point, and the crystal's own cell on a k-mesh. Having only one k-point shifts that level, usually downwards through the exact exchange, and counting the step from it cancels that error.", "As the Fermi level rises through the gap, the defect's charge seems to go from +1 to 0, then −1, then −2. (+1/0) lies 0.79 eV above the valence-band top and 1.26 eV below the conduction-band bottom. (0/−1) lies 0.98 eV above the valence-band top and 1.07 eV below the conduction-band bottom.", "At a charge of +1, its 2 nearest P (at first 2.17 to 2.22 Å away) move by up to 0.2 Å inwards, and its 2 nearest Fe (at first 2.22 to 2.25 Å away) move about 0.05 Å outwards. At a charge of 0, with one unpaired electron and 62% of the atoms' spin on one Fe, its 2 nearest P (at first 2.17 to 2.22 Å away) move by up to 0.2 Å inwards, and its 2 nearest Fe (at first 2.22 to 2.25 Å away) move about 0.05 Å outwards. At a charge of −1, with two unpaired electrons and 45% of the atoms' spin on one Fe, its 2 nearest P (at first 2.17 to 2.22 Å away) move by up to 0.2 Å inwards, and its 2 nearest Fe (at first 2.22 to 2.25 Å away) move about 0.05 Å outwards. At a charge of −2, with one unpaired electron and 63% of the atoms' spin on two Fe, its 2 nearest P (at first 2.17 to 2.22 Å away) move by 0.1 to 0.3 Å inwards, and its 2 nearest Fe (at first 2.22 to 2.25 Å away) move about 0.1 Å outwards.", "At a charge of −2, HSE06 leaves a force of 0.7 eV/Å, net of any in the perfect cell, on an atom, so that state might gain up to some tenths of an eV by relaxing.", "The study in r²SCAN has these doubts, which the hybrid hasn't tested. A separate search, for the crystal's doping limits, found this defect lower, with a formation energy at the valence-band top of 3.76 eV at a charge of −1 and 5.14 eV at −2, though perhaps on another site. So a stable charge or a level may be missing or wrong here.", "The charge 0 is stable by only 0.09 eV, which is within this method's error, so it may not be stable at all. HSE06 may make the gap of a non-magnetic compound of Fe far too wide, as it does pyrite's by over 1 eV, so levels may lie nearer one edge or both than is given.", "At some charges this defect may have a lower structure than the one that is described here, on this site or another. So the values that this is likeliest to change aren't given, and the others are for the structures that were found.", "The remaining notes are on the crystal's structure and ground state.", "The crystal lies 6 meV per atom above another structure of this formula, a measured one (COD 1539808) in space group C2/c."]}, "run_times": {"this_property": ["Our DFT code, r²SCAN single point (30 atoms, 20 k-points): 12 s on 4 vCPUs (Intel Xeon 6975P-C).", "Our DFT code, HSE06 single point with band energies (30 atoms, 36 k-points, bands at 7 k-points): 5.0 min on 32 vCPUs (AMD EPYC).", "Our DFT code, r²SCAN single point with band energies (30 atoms, 56 k-points, bands at 4 k-points): 18 s on 4 vCPUs (AMD EPYC).", "Our DFT code, r²SCAN DFPT Γ-point phonons, permittivity and Born charges with their ground state (30 atoms, 56 k-points, further k-points of its own for the field's response): 2.9 min on 16 vCPUs (AMD EPYC).", "pydefect, finite-size charge corrections, 30 runs: 2 to 4 s each on 4 vCPUs, summing to 86 s.", "Our DFT code, HSE06 single point of the perfect supercell for the step to the valence-band top (120 atoms, 1 k-point): 80 s on 16 vCPUs (Intel Xeon).", "Our DFT code, HSE06 single point with band edges for the step to the valence-band top (30 atoms, 48 k-points): 1.9 min on 16 vCPUs (Intel Xeon).", "Its runs, timed or not, include those on the perfect crystal, and the semilocal search for the defect's structures."]}}